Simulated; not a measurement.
{"formula": "Rb2Li2ZrSe4", "space_group": "C2/m", "property": "refractive index and optical absorption", "method": {"name": "r²SCAN+rVV10 by independent particles, moved to HSE06's gap, without excitons, local fields, phonons or spin–orbit coupling", "program": "dft", "known_error": "In our tests on 54 crystals with direct gaps over 1.2 eV, it missed the refractive index measured below the gap by 3% on average, while Abbe numbers were about a quarter too high, and absorption near the edge was often only half the measured."}, "notes": ["The onsets share the error of HSE06's gap. In our tests on 150 semiconductors to which it gave 1 to 4 eV, HSE06 missed the measured gap by 0.3 eV on average, and was up to about 1 eV too narrow in ionic ones.", "The remaining notes are on the crystal's structure and ground state.", "The gap in r²SCAN+rVV10 is typically 20 to 30% too narrow, by our tests."], "caution": "Some of these results are doubtful; see the notes after them.", "structure": {"cell": {"a": 15.093, "b": 4.073, "c": 7.863, "beta": 109.34}, "sites": [["Rb", "4i", 0.1373, 0, 0.5618], ["Li", "4i", 0.3198, 0, 0.0169], ["Zr", "2a", 0, 0, 0], ["Se", "4i", 0.1883, 0, 0.1658], ["Se", "4i", 0.4853, 0, 0.2248]], "relaxed_in": "r²SCAN+rVV10", "starting_structure": "a calculated one from the Alexandria database"}, "values": {"refractive_index_at_long_wavelengths": 2.4, "electronic_permittivity": 5.76, "refractive_index_at_589_nm": 2.67, "refractive_index_at_589_nm_by_polarisation": {"along c": 2.61, "along b": 2.69, "perpendicular to the bc plane": 2.74}, "birefringence_at_long_wavelengths": 0.203, "birefringence_at_589_nm": 0.121, "abbe_number": null, "onset_of_direct_absorption_at_1_per_μm_eV": 1.76, "onset_above_band_gap_eV": 0.08, "onset_of_direct_absorption_at_10_per_μm_eV": 2.95, "direct_absorption_at_589_nm_per_μm": 5.2, "efficiency_of_an_ideal_solar_cell_0.5_μm_thick_by_direct_absorption_percent": 26.0}, "ground_state": {"method": "r²SCAN+rVV10", "program": "dft", "energy_above_hull_meV_per_atom": 0, "magnetic_order": "none"}, "notes_on_the_results": {"notes": ["Every transition is moved up by 0.46 eV, which makes the least direct gap 1.68 eV, as in HSE06. That is also its band gap.", "The transition across r²SCAN+rVV10's least direct gap, at Γ, is weak: its Kane energy 2|p|²/m is 0.38 eV, as a mean over polarisations. The first transition at that point whose mean Kane energy is 1 eV or more lies 1.17 eV higher.", "Some polarisation reaches 1 per μm at 1.69 eV, and at 2.85 eV all of them do, a spread of 1.16 eV. The first polarisation lies along b and the last perpendicular to the bc plane, 90° apart.", "Up to 9 eV, the mean ε₂, smoothed by 0.1 eV, has 5 peaks, of which the lowest in energy and the most prominent are 1.2 at 2.1 eV, 9.0 at 3.2 eV, 5.1 at 5.1 eV and 6.7 at 6.1 eV.", "Light of 589 nm lies above the direct gap, so the index there is the real part of a complex one, which we haven't tested and which can change fast with the wavelength. The mean index rises by 0.0576 from 656 to 486 nm, for an Abbe number of 28.9, which doesn't count, since the crystal absorbs at or near those wavelengths.", "Sunlight (AM1.5G) offers 23.2 mA/cm² above the band gap of 1.68 eV, of which a film 500 nm thick on a mirror, with no reflection at its front, absorbs 20.6. With only the radiative loss of a perfect absorber with that gap, a film's efficiency would be 26.0%.", "Spin–orbit coupling, which is left out, narrows the band gap by 0.08 eV, and may move the onsets by as much."]}, "run_times": {"this_property": ["HSE06 single point with band energies (9 atoms, 80 k-points, bands at 3 k-points): 23 s on 16 vCPUs (Intel Xeon).", "r²SCAN+rVV10 single point with independent-particle optics (9 atoms, 80 k-points, 97 bands, k·p interpolation between the k-points): 61 s on 4 vCPUs (Intel Xeon).", "r²SCAN+rVV10 single point with independent-particle optics (9 atoms, 80 k-points, 1 k-point for the optics, 20 empty bands): 37 s on 4 vCPUs (Intel Xeon).", "Together these used 13 vCPU-minutes."]}}